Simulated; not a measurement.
{"formula": "ZrHSeCl", "space_group": "R3m", "property": "refractive index and optical absorption", "method": {"name": "r²SCAN+rVV10 by independent particles, moved to HSE06's gap, without excitons, local fields, phonons or spin–orbit coupling", "program": "dft", "known_error": "In our tests on 54 crystals with direct gaps over 1.2 eV, it missed the refractive index measured below the gap by 3% on average, while Abbe numbers were about a quarter too high, and absorption near the edge was often only half the measured."}, "notes": ["Local fields would lower the index and the absorption most for light polarised perpendicular to its layers. In our tests on four layered semiconductors, that index less the one within the layers was 0.2 to 0.6 too high, so a large birefringence may be half the real one, and a small one many times too small or of the wrong sign.", "The onsets share the error of HSE06's gap. In our tests on 150 semiconductors to which it gave 1 to 4 eV, HSE06 missed the measured gap by 0.3 eV on average, and was up to about 1 eV too narrow in ionic ones.", "Coordinates of k are in the reciprocal axes of the conventional cell.", "The remaining notes are on the crystal's structure and ground state.", "The gap in r²SCAN+rVV10 is typically 20 to 30% too narrow, by our tests."], "caution": "Some of these results are doubtful; see the notes after them.", "values": {"refractive_index_at_long_wavelengths": 2.66, "electronic_permittivity": 7.1, "refractive_index_at_589_nm": 2.91, "refractive_index_at_589_nm_by_polarisation": {"across c": 3.06, "along c": 2.6}, "birefringence_at_long_wavelengths": 0.307, "birefringence_at_589_nm": 0.46, "abbe_number": 6.6, "onset_of_direct_absorption_at_1_per_μm_eV": 2.84, "onset_above_band_gap_eV": 0.2, "onset_of_direct_absorption_at_10_per_μm_eV": 2.86, "direct_absorption_at_589_nm_per_μm": 0, "efficiency_of_an_ideal_solar_cell_0.5_μm_thick_by_direct_absorption_percent": 6.0}, "structure": {"cell": {"a": 3.546, "c": 19.862}, "sites": [["Zr", "3a", 0, 0, 0], ["H", "3a", 0, 0, 0.3357], ["Se", "3a", 0, 0, 0.5786], ["Cl", "3a", 0, 0, 0.7551]], "relaxed_in": "r²SCAN+rVV10", "starting_structure": "a calculated one from the Alexandria database"}, "ground_state": {"method": "r²SCAN+rVV10", "program": "dft", "energy_above_hull_meV_per_atom": 0, "magnetic_order": "none"}, "notes_on_the_results": {"notes": ["Every transition is moved up by 0.51 eV, which makes the least direct gap 2.84 eV, as in HSE06. The band gap in HSE06 is 2.63 eV, and without phonons nothing is absorbed between the two.", "The transition across r²SCAN+rVV10's least direct gap, at a point near k = (0.14, 0, 0.3), is allowed: its Kane energy 2|p|²/m is 1.17 eV, as a mean over polarisations (1.5 across c and 0.54 along c).", "Up to 10 eV, the mean ε₂, smoothed by 0.1 eV, has 5 peaks, of which the lowest in energy and the most prominent are 5.1 at 3.0 eV, 9.9 at 5.0 eV, 12 at 6.0 eV and 6.2 at 7.9 eV.", "Sunlight (AM1.5G) offers 4.7 mA/cm² above the band gap of 2.63 eV, of which a film 500 nm thick on a mirror, with no reflection at its front, absorbs 2.8 by direct transitions. With only the radiative loss of a perfect absorber with that gap, a film's efficiency would be 6.0%.", "Spin–orbit coupling, which is left out, narrows the least direct gap by 0.14 eV, and may move the onsets by as much. The Abbe number would be lower, with the edge so near to blue light."]}, "run_times": {"this_property": ["HSE06 single point with band energies (4 atoms, 196 k-points, bands at 5 k-points): 17 s on 16 vCPUs (Intel Xeon).", "r²SCAN+rVV10 single point with independent-particle optics (4 atoms, 256 k-points, 39 bands, k·p interpolation between the k-points): 11 s on 4 vCPUs (AMD EPYC).", "r²SCAN+rVV10 single point with independent-particle optics (4 atoms, 256 k-points, 1 k-point for the optics, 12 empty bands): 8 s on 4 vCPUs (AMD EPYC).", "Together these used 5.8 vCPU-minutes."]}}